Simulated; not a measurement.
{"step": "Mo(CH2CHCH2)(CO)2* → Mo(CH2CHCH2)(CO)* + CO*", "face": "Mo(321)", "about": "Part of a network of reactions for the thermal atomic layer deposition of Mo on itself. The slab was cut from the crystal at rev-vdW-DF2's lattice (a = 3.149 Å), and is 8.2 Å thick, with its lowest 45% of atoms held. It has narrow (110) terraces, between close-packed steps. In rev-vdW-DF2's tests of this slab with Cl, CO and an adatom, a finer k-mesh than the energies' moved an energy of adsorption by up to 0.02 eV (0.9%), a wider cell (where the site was the same) by 0.010 eV (0.5%), and more held layers by 0.007 eV (0.4%), where the percentages are of those energies' mean size.", "method": "Plane-wave PAW DFT in our DFT code. rev-vdW-DF2 made the structures and vibrations, from starts that learned potentials proposed, and r²SCAN+rVV10, optB88-vdW and RPBE are single points on those structures. optB88-vdW is close kin to rev-vdW-DF2, so their agreement shows little, and RPBE has no dispersion, so it binds large fragments too weakly. A star marks what is adsorbed. Each fragment is alone in its cell on a clean face, where a film that grows is crowded and rough. Energies are electronic, with no zero-point energy unless they say so. The slab is Mo66, with its lowest 30 atoms held, in a cell of 1.11 nm² by 25 Å, with a dipole correction. Its k-mesh is 2×2 shifted for structures and 3×3 for energies, which are extrapolated from a Gaussian smearing of 0.2 eV. Each energy had a search for lower electronic states. rev-vdW-DF2's also tested for a magnet, and the other methods have spin only where it found one. Wavenumbers are with the slab held still, so by the reduced mass the stretch of a bond to one of its atoms is too low, by up to about half where that atom is much the lighter. Reactants and products are each at their lowest found, and apart, from runs that aren't among those timed here. Atoms count as bonded within 1.22 times the sum of their covalent radii plus 0.1 Å, and hollows of different stacking aren't told apart.", "search": "The learned potential PET-MAD began 18 scans and 40 guesses with the bonds half made, and refined the lowest, which it also tried at 24 other places. Another learned potential climbed from 32 copies of the lowest tops. A second search began from a low pose of Mo(CH2CHCH2)(CO)2* that DFT had relaxed. DFT tried 4 of the lowest paths, and a lower one may exist. Moves between sites and conformers are taken to be faster than the step. One calculator jumped between all these structures, which is the likely cause of any warning on its trajectory's energy.", "known_errors": ["Against 15 barriers of small molecules on Ru, Rh, Ir and NiAl, derived from measurements (three are those of functionals that match molecular beams, one of them RPBE), the mean absolute error was 0.41 eV (46% of the mean size) in rev-vdW-DF2, 0.50 (55%) in r²SCAN+rVV10, 0.35 (39%) in optB88-vdW and 0.16 (18%) in RPBE. On average rev-vdW-DF2 put the 7 from the gas 0.56 eV (77%) too low, the 5 splittings on the surface 0.29 eV (31%) too low and the 3 recombinations 0.28 eV (22%) too high. In rev-vdW-DF2, 29 differences between them of over 0.2 eV (0.87 on average) were 58% off, and 86% had the right sign. So rev-vdW-DF2 missed our pass mark (0.2 eV and 25%, with differences under 50% off and 85% right in sign). RPBE met it. Trends between faces are barely tested. No measured case had a halogen, a precursor or a large ligand, or was on Mo or a silicide.", "In all 26 whole reactions that were checked against tabulated enthalpies (of metal halides, carbonyls and RuO₄), all four methods put the way from the gaseous precursor to the film too far uphill, by a mean 1.6 to 1.9 eV a molecule (47% to 57% of the mean size). Their spread doesn't show this error, and how it's shared among the steps is unknown.", "A random 162 steps were searched again on PET-MAD alone, about three times as hard and from another seed. In rev-vdW-DF2 its top was over 0.1 eV lower (about 14% of a typical barrier) in 24, and that much higher in 11. Only 10 of the lower ones were converged saddles that lead to the products, and those were at most 0.5 eV lower.", "As a test of the program alone, VASP made r²SCAN+rVV10 single points on the same structures for 1099 steps of smaller fragments without spin. Its barriers differed from our DFT code's by a mean 0.004 eV (0.6% of their mean size), and by at most 0.03."], "outcome": "The top is a saddle that was converged on DFT's forces, with a negative curvature along its mode. DFT relaxations from its two sides gave the structures before and after it. Those could stop at 0.05 eV/Å, so either may be a shelf and no true minimum.", "top_above_the_reactants_eV": {"rev-vdW-DF2": 0.52, "r²SCAN+rVV10": 0.53, "optB88-vdW": 0.57, "RPBE": 0.6, "range": "0.08 eV, 14% of their mean size (0.05 eV without RPBE)"}, "reaction_energy_eV": {"rev-vdW-DF2": -0.01, "r²SCAN+rVV10": 0.0, "optB88-vdW": -0.02, "RPBE": -0.06, "range": "0.06 eV, of values near zero (0.02 eV without RPBE)", "signs": "too near zero to tell"}, "rates": {"about": "By transition-state theory, at kT/h over the highest in free energy of the top and the two sides, with no tunnelling, diffusion or count of equivalent paths. Where two fragments meet, a constant is per site, and is to be multiplied by both coverages. The adsorbate's atoms vibrate harmonically on a rigid slab, with imaginary modes and those under 50 cm⁻¹ raised to that, which understates the entropy of what is loosely bound.", "°C": [200, 300, 400], "forward": {"rev-vdW-DF2_zero_point_change_to_the_top_eV": -0.03, "rev-vdW-DF2_prefactor_over_the_top_at_300_°C_per_s": "3.4e+12", "log10_rate_constant_per_s": {"rev-vdW-DF2": [7.4, 8.3, 8.9], "r²SCAN+rVV10": [7.2, 8.2, 8.8], "optB88-vdW": [6.8, 7.8, 8.5], "RPBE": [6.5, 7.5, 8.3], "range": [0.9, 0.8, 0.6], "range_without_RPBE": [0.6, 0.5, 0.4]}}, "backward": {"rev-vdW-DF2_zero_point_change_to_the_top_eV": -0.01, "rev-vdW-DF2_prefactor_over_the_top_at_300_°C_per_s": "6.7e+11", "log10_rate_constant_per_s": {"rev-vdW-DF2": [6.4, 7.3, 8.0], "r²SCAN+rVV10": [6.3, 7.3, 7.9], "optB88-vdW": [5.7, 6.8, 7.5], "RPBE": [5.0, 6.2, 7.0], "range": [1.4, 1.1, 1.0], "range_without_RPBE": [0.7, 0.5, 0.5]}}}, "in_rev-vdW-DF2": {"apart": {"Mo(CH2CHCH2)(CO)2*": "Mo to 6 Mo; C to 1 Mo; C to 2 Mo; C to 4 Mo; O to 2 Mo (×2); C to 3 Mo", "Mo(CH2CHCH2)(CO)*": "Mo to 6 Mo; C to 2 Mo; C to 1 Mo; C to 4 Mo; O to 3 Mo", "CO*": "C to 4 Mo; O to 1 Mo"}, "along_the_path": {"before": {"eV_against_the_top_on_the_structures_mesh": -0.3, "parting_Mo1–C10_Å": 2.15, "bonded": "Mo to 6 Mo; C to 1 Mo; C to 2 Mo (×2); H to 1 Mo; C to 3 Mo; O to 2 Mo (×2); C to 4 Mo"}, "top": {"eV_against_the_top_on_the_structures_mesh": 0.0, "parting_Mo1–C10_Å": 3.05, "bonded": "Mo to 6 Mo; C to 1 Mo; C to 2 Mo (×2); H to 1 Mo; C to 4 Mo (×2); O to 2 Mo (×2)"}, "after": {"eV_against_the_top_on_the_structures_mesh": -0.13, "parting_Mo1–C10_Å": 3.52, "bonded": "Mo to 6 Mo; C to 1 Mo; C to 2 Mo (×2); C to 3 Mo; O to 2 Mo; C to 4 Mo; O to 3 Mo"}}, "at_the_top": {"bonds_to_the_slab_Å": {"Mo1–Mo(s)": [2.55, 2.6, 2.7, 2.97, 3.01, 3.03], "C2–Mo(s)": [2.33], "C5–Mo(s)": [2.13, 2.43], "H6–Mo(s)": [2.17], "C7–Mo(s)": [2.28, 2.6], "C10–Mo(s)": [1.99, 2.2, 2.41, 2.64], "O11–Mo(s)": [2.24, 2.27], "C12–Mo(s)": [2.17, 2.29, 2.32, 2.36], "O13–Mo(s)": [2.14, 2.27]}, "own_bonds_Å": {"Mo1–C2": 2.39, "C2–C5": 1.49, "C5–C7": 1.47, "C10–O11": 1.31, "Mo1–C12": 2.11, "C12–O13": 1.41}, "bader_charge_e": -3.12, "bader_charges_e": {"Mo1": 0.49, "C2": -0.36, "C5": -0.32, "C7": -0.32, "C10": -0.09, "O11": -1.1, "C12": -0.43, "O13": -1.05}, "work_function_eV": {"clean": 4.45, "with_it": 4.25}, "d_band_centre_of_the_bonded_atoms_when_clean_eV": -0.18, "largest_move_of_a_slab_atom_Å": 0.26, "wavenumbers_cm-1": "67 116 141 154 178 184 202 208 217 256 314 335 360 375 395 407 446 458 479 542 622 644 783 847 856 911 943 1005 1026 1149 1200 1214 1355 1374 2574 2848 2885 2954 3011", "structure_Å": "Mo1 0.00 0.00 0.84; C2 0.09 -1.92 2.26; H3 1.14 -1.65 2.44; H4 -0.57 -1.59 3.09; C5 -0.06 -3.36 1.90; H6 0.77 -4.08 2.18; C7 -1.43 -3.89 1.74; H8 -1.49 -5.00 1.71; H9 -2.22 -3.46 2.37; C10 1.27 2.77 0.93; O11 1.87 3.61 1.75; C12 -1.56 1.32 0.32; O13 -2.78 1.32 1.03; Mo(s) -0.84 0.18 -1.56; Mo(s) 1.22 -1.61 -1.42; Mo(s) 2.12 0.81 -0.61; Mo(s) -0.05 2.62 -0.56; Mo(s) -2.84 -0.56 0.00; Mo(s) -0.80 -2.38 0.15; Mo(s) 1.23 -4.33 0.07; Mo(s) -1.81 -4.77 -0.66; Mo(s) 1.19 5.05 0.13; Mo(s) 3.25 3.14 0.05; Mo(s) -2.80 2.12 -1.52; Mo(s) -4.83 1.41 0.05"}}, "doubts": ["Some of these results are doubtful; see the notes after them."], "notes_on_the_results": {"doubts": ["On a rigid slab the saddle has no imaginary mode, so its lowest one is left out of the rates."]}, "run_times": ["a search for a fragment's poses with the learned potential PET-MAD (79 atoms): 697 s on 16 vCPUs (Intel Xeon).", "a search for a step's saddles with the learned potential PET-MAD, 2 runs (79 atoms): 778 to 796 s each on 16 vCPUs (AMD EPYC).", "rev-vdW-DF2 search for a saddle and its ends in our DFT code, with the learned potential PET-MAD choosing the steps, 2 runs (79 atoms): 377 to 2,234 s each on 16 vCPUs (AMD EPYC, Intel Xeon).", "rev-vdW-DF2 relaxation of a slab in our DFT code (66 atoms): 29 s on 16 vCPUs (AMD EPYC).", "rev-vdW-DF2 single point on a slab in our DFT code, with a search for lower electronic states, 3 runs (66 to 79 atoms): 16 to 300 s each on 16 vCPUs (AMD EPYC).", "r²SCAN+rVV10 single point on a slab in our DFT code, with a search for lower electronic states, 2 runs (66 to 79 atoms): 117 to 160 s each on 16 vCPUs (AMD EPYC).", "optB88-vdW single point on a slab in our DFT code, with a search for lower electronic states, 2 runs (66 to 79 atoms): 36 to 57 s each on 16 vCPUs (AMD EPYC).", "RPBE single point on a slab in our DFT code, with a search for lower electronic states, 2 runs (66 to 79 atoms): 34 to 105 s each on 16 vCPUs (AMD EPYC, Intel Xeon).", "searches for saddles and their ends with a learned potential, and not DFT (79 atoms): 28 s on one shared H100.", "rev-vdW-DF2 force constants of an adsorbate by finite differences in our DFT code, 3 runs (79 atoms): 349 to 703 s each on 16 vCPUs (AMD EPYC, Intel Xeon)."]}